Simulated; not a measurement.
{"formula": "WNi5Ir6", "space_group": "Immm", "property": "orbital make-up of the electronic states", "method": {"name": "r²SCAN, with Löwdin's projections of the states", "program": "our DFT code", "known_error": "In our tests on 61 crystals, our DFT code and VASP agreed within 0.05 eV on a centre and 1 point on a share nine times in ten, but another choice of orbitals often changes a share by 10 to 60% of itself, and typically moves a centre by 0.1 eV, or by 0.3 for an early metal's d and 0.7 for a metal's p."}, "notes": ["Our DFT code projects the states on free atoms' orbitals, made orthogonal by Löwdin's method, and our own script averages over energy, so counts and shares are approximate.", "A shell's centre is the mean energy of the middle 80% of its filled states, over all its element's atoms, and its marks are the means around their 10% and 90% points. Its count includes its share of the bonds, so a formally empty shell has one too.", "Energies are from the Fermi level, and states are counted down to −12 eV, or −17 for W 5d. A shell may have gaps between its marks, so its centre is a mean and needn't be a level. Weight in a distant band can pull a mark far out, and the centre too.", "Densities of states are of both spins, and are converged to about 5%, except beside narrow peaks and in dips. Those at the Fermi level are averaged over about 0.1 eV, so beside a steep edge they take in its tail.", "The rest of the states lies in shells that aren't named, such as most elements' outer s, or in no orbital, as between the atoms. Most metals' empty p shells aren't projected on, so their neighbours' counts and shares take in part of that weight.", "These states are calculated without spin–orbit coupling, which would split Ir 5d and W 5d.", "The remaining notes are on the crystal's structure and ground state.", "r²SCAN can give a metal moments that are too large, or that the real one lacks, and can choose the wrong order."], "caution": "The crystal's structure or ground state is in some doubt; see the notes after the results.", "values": {"filled_shells": {"W 5d": {"electrons_per_atom": 4.9, "centre_eV": -4.02, "lower_mark_eV": -6.6, "upper_mark_eV": -1.1}, "Ni 3d": {"electrons_per_atom": 8.7, "centre_eV": -2.2, "lower_mark_eV": -4.5, "upper_mark_eV": -0.7}, "Ir 5d": {"electrons_per_atom": 7.9, "centre_eV": -3.6, "lower_mark_eV": -6.1, "upper_mark_eV": -0.8}}, "states_at_the_fermi_level_per_eV_per_atom": 0.86, "mean_states_per_eV_per_atom_in_ranges_from_the_fermi_level": {"−1.5 to 0 eV": 1.37, "−0.3 to 0 eV": 1.0, "0 to 0.3 eV": 0.91, "0 to 1.5 eV": 0.72}, "shares_at_the_fermi_level_percent": {"Ir 5d": 50, "Ni 3d": 39, "W 5d": 4, "the rest": 7}, "states_at_the_fermi_level_per_eV_per_atom_of_its_element": {"W 5d": 0.38, "Ni 3d": 0.8, "Ir 5d": 0.87}}, "structure": {"cell": {"a": 3.809, "b": 7.124, "c": 11.405}, "sites": [["W", "2a", 0, 0, 0], ["Ni", "2d", 0.5, 0, 0.5], ["Ni", "4i", 0, 0, 0.3326], ["Ni", "4j", 0.5, 0, 0.1597], ["Ir", "4h", 0, 0.2422, 0.5], ["Ir", "8l", 0, 0.2525, 0.1688]], "relaxed_in": "r²SCAN", "starting_structure": "a calculated one from the Alexandria database"}, "ground_state": {"method": "r²SCAN", "program": "our DFT code", "energy_above_hull_meV_per_atom": 79, "magnetic_order": "ferrimagnetic", "kind_of_order_is_decided_in_this_method": false}, "notes_on_the_results": {"notes": ["Within 1.5 eV of the Fermi level the density of states, per eV and atom and averaged over about 0.1 eV, is highest (1.72) at −1.00 eV. Within 1.5 eV of the Fermi level it is lowest (0.41) at +1.20 eV.", "The remaining notes are on the crystal's structure and ground state.", "The magnetic order is undecided, since the lowest states are too close to rank with confidence."]}, "run_times": {"this_property": ["Our DFT code, r²SCAN single point with density of states (12 atoms, 11×11×11 k-mesh, 20×20×20 k-mesh for the density of states, spin-polarised): 2.9 min on 16 vCPUs (AMD EPYC)."]}}